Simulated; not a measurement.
{"material": "amorphous Si₅₀P₂₆B₂₄ oxide", "nominal_atomic_percent": {"B": 7.97, "O": 66.78, "P": 8.64, "Si": 16.61}, "how_its_cells_were_made": "The learned potential PET-MAD-S 1.6 cooled 6 melts of about 97 atoms (starting temperature 4300 to 4500 K) at 120 K/ps, with its pressure corrected to DFT's, to 45% of their starting temperature, and then to 300 K in a few ps. VASP, in r²SCAN+rVV10 without spin, then relaxed each glass's atoms and volume at 0 K. Springs kept the hot anions from pairing. So fast a quench leaves more disorder than a real glass has, and the composition may really crystallise or unmix.", "cell": "Number 6 of 6. One cell's values scatter about the glass's.", "atoms_in_the_cell": {"B": 8, "O": 64, "P": 8, "Si": 16}, "structure": {"method": "A learned potential's quench, last relaxed in r²SCAN+rVV10 by our DFT code.", "cubic_cell_side_angstrom": 11.059, "positions_angstrom": {"B": [[3.74, 8.58, 4.53], [9.78, 2.29, 1.89], [8.95, 0.07, 6.02], [2.78, 7.5, 8.63], [5.2, 10.74, 0.45], [0.12, 9.23, 1.41], [5.67, 5.82, 0.91], [7.97, 6.42, 5.12]], "O": [[6.19, 1.12, 8.61], [0.61, 4.53, 7.43], [3.69, 1.14, 9.29], [0.24, 9.5, 8.47], [3.76, 3.06, 7.57], [6.92, 6.46, 4.23], [7.92, 0.49, 6.79], [10.18, 7.95, 6.9], [4.87, 8.22, 3.84], [7.27, 8.52, 2.74], [9.23, 6.8, 4.72], [0.4, 9.73, 0.21], [3.66, 10.05, 7.98], [5.33, 5.14, 7.32], [1.4, 10.73, 4.74], [8.64, 1.9, 2.45], [2.35, 8.14, 9.74], [1.2, 3.72, 1.5], [4.4, 2.85, 1.34], [10.98, 1.74, 2.32], [8.67, 4.63, 9.69], [4.57, 5.22, 0.35], [6.05, 9.75, 1.05], [5.96, 9.88, 7.32], [3.14, 3.54, 10.06], [1.31, 1.59, 0.17], [8.8, 7.01, 10.82], [8.75, 9.23, 8.56], [4.91, 3.55, 5.27], [1.88, 6.73, 7.93], [4.07, 7.64, 8.22], [9.78, 3.29, 0.94], [7.52, 3.43, 7.72], [2.06, 10.52, 9.82], [0.68, 6.29, 5.58], [4.6, 10.18, 10.3], [7.0, 10.97, 3.04], [4.24, 0.23, 1.33], [8.61, 10.11, 1.29], [0.75, 9.76, 2.49], [5.4, 1.08, 6.12], [7.02, 2.16, 4.39], [7.98, 2.23, 9.92], [6.22, 0.84, 0.04], [5.87, 7.63, 6.64], [0.04, 7.55, 10.15], [2.92, 5.07, 6.14], [9.96, 10.36, 6.57], [2.36, 1.72, 2.52], [5.69, 3.09, 10.11], [6.98, 6.48, 8.84], [2.54, 8.63, 3.8], [10.66, 5.76, 0.87], [9.88, 2.84, 8.48], [0.36, 4.24, 10.03], [3.75, 8.87, 5.83], [5.55, 6.58, 2.0], [1.4, 2.3, 8.5], [9.03, 0.41, 4.69], [0.09, 8.54, 4.47], [7.77, 5.96, 6.39], [10.41, 8.04, 1.49], [6.87, 5.55, 0.32], [4.62, 1.51, 3.64]], "P": [[6.47, 1.76, 9.95], [7.32, 9.86, 1.94], [8.45, 3.33, 8.82], [3.48, 10.65, 9.34], [1.22, 9.51, 3.98], [9.95, 9.27, 7.73], [10.26, 7.13, 0.24], [1.24, 2.11, 1.53]], "Si": [[5.48, 2.09, 4.87], [6.45, 6.31, 7.29], [4.25, 4.23, 6.57], [4.41, 3.68, 11.03], [6.13, 7.44, 3.23], [3.96, 1.53, 2.19], [11.04, 4.22, 0.51], [2.96, 2.5, 8.83], [10.56, 7.38, 5.42], [7.76, 5.95, 10.11], [7.97, 1.08, 3.66], [1.03, 9.13, 9.88], [0.32, 3.49, 8.6], [1.56, 5.67, 6.77], [6.37, 0.33, 7.17], [4.73, 8.76, 7.17]]}}, "density": {"method": "The volume that VASP's r²SCAN+rVV10 gave after the learned potential's quench.", "known_error": "It was 4% from the measured density (root mean square) in 45 oxide glasses and dense films.", "g_per_cm3": 2.22}, "thermal_conductivity": {"method": "Calculated by the harmonic theory of Allen and Feldman, in r²SCAN+rVV10 without spin, by our plane-wave PAW DFT code. That relaxed the cell's atoms again at its volume, to 0.003 eV/Å, and found its force constants by perturbation theory, at 500 eV and Γ. They were interpolated to 4×4×4 wavevectors, with the long-ranged forces of the Born charges. A mode's diffusivity sums its couplings to the others by the heat flux, and we gave that sum's delta function a Gaussian's standard deviation of 1.7 meV, which is four spacings of the lower half of the modes. The modes have Bose–Einstein statistics, and the structure is frozen at every temperature. Anharmonicity, the long free paths of sound waves, any electrons' heat and a film's interfaces are left out.", "known_error": "It usually reads low, and it failed its check on films. For about 55 bulk oxide glasses at room temperature, it gave a median 0.8 of the measured value, and 0.65 to 1.1 for eight in ten. About a quarter of those were measured as diffusivities, which we multiplied by our own heat capacities. For 19 oxide and nitride films the median was 0.8 too, but that range was 0.5 to 1.6, and it predicted the changes between one laboratory's films no better than assuming none. In–Zn and In–Ga–Zn oxides read 0.45 to 0.75, and no oxide of Hf or Zr could be checked. Other temperatures are nearly unchecked, and the cold values can be much lower still, as Si₃N₄'s was at 100 K.", "at_300_k_w_per_m_k": 0.784, "along_x_y_and_z_at_300_k_w_per_m_k": [0.844, 0.686, 0.822], "by_temperature_w_per_m_k": {"100 K": 0.387, "150 K": 0.537, "200 K": 0.644, "250 K": 0.723, "300 K": 0.784, "400 K": 0.87, "500 K": 0.927, "600 K": 0.965}}, "dielectric_response": {"method": "Perturbation theory in r²SCAN+rVV10 by our DFT code, on a shifted 2×2×2 mesh, with the ions' part from the harmonic modes at Γ. One soft mode can dominate that part in a cell.", "known_error": "These weren't themselves checked against measurements. In 356 oxide cells both constants were a median 2% above those of a method in VASP, whose static constant erred by about 25% against measured oxides. That one was 1.6 to 1.8 times too high for five of nine films with much La or Zr, and only 0.4 to 0.6 of the four highest measured constants, those of Nb₂O₅, SrTa₂O₆, LaLuO₃ and a bismuth borate.", "electronic_dielectric_constant": 2.18, "static_dielectric_constant": 4.03, "mean_born_charges_e": {"B": 2.37, "O": -1.57, "P": 3.44, "Si": 3.37}}, "run_times": ["r²SCAN+rVV10 relaxation, perturbation theory with a field and Allen–Feldman sums in our DFT code (96 atoms): 338 s on 16 vCPUs (AMD EPYC)."]}